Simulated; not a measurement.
{"formula": "Rb2LiYAt6", "space_group": "Fm-3m", "property": "spin–orbit splittings at the band edges", "method": {"name": "r²SCAN with spin–orbit coupling", "program": "dft", "known_error": "In our tests on 11 semiconductors with no atom heavier than tellurium, r²SCAN's split-off energies were typically 5% under the measured ones (in Carrier and Wei, arXiv:cond-mat/0403409), while its gaps are usually too narrow, and its spin splittings have had only one test against measurement (Sakano et al., arXiv:1205.3005)."}, "notes": ["The bands, and so the gap, were made self-consistent with spin–orbit coupling, with no atom moved.", "The crystal has an inversion, which with time reversal keeps every level twofold, so no band's spins are split.", "The remaining notes are on the crystal's structure and ground state.", "Nearly all the compounds of At from which the hull is built are copies of like elements' compounds, so a missing competing phase is likelier than usual.", "Spin–orbit coupling, left out unless a result names it, is strong in At. In our r²SCAN tests it raised four astatides' formation energies by 0.2 eV per At atom, lowered KAtF₄'s by as much, and narrowed the astatides' gaps by up to 0.9 eV.", "The gap in r²SCAN+rVV10 is typically 20 to 30% too narrow, by our tests.", "With spin–orbit coupling a gap in r²SCAN+rVV10 is usually too narrow, so it needn't be nearer the real one than the gap without."], "caution": "Some of these results are doubtful; see the notes after them.", "values": {"r²SCAN_gap_without_the_coupling_eV": 2.98, "r²SCAN_gap_with_the_coupling_eV": 2.39, "valence_top_at": "Γ", "conduction_bottom_at": "Γ", "valence_spin_splitting_meV": 0, "valence_spin_splitting_coefficient_α_eV_Å": 0, "conduction_spin_splitting_meV": 0, "conduction_spin_splitting_coefficient_α_eV_Å": 0}, "structure": {"cell": {"a": 12.141}, "sites": [["Rb", "8c", 0.25, 0.25, 0.25], ["Li", "4a", 0, 0, 0], ["Y", "4b", 0.5, 0.5, 0.5], ["At", "24e", 0.2464, 0, 0]], "relaxed_in": "r²SCAN+rVV10", "starting_structure": "a guess, made by putting other elements into another crystal's structure, with its cell estimated from like compounds, by learned potentials and a fit to DFT's volumes"}, "ground_state": {"method": "r²SCAN+rVV10", "program": "dft", "energy_above_hull_meV_per_atom": 42, "magnetic_order": "none"}, "notes_on_the_results": {"notes": ["Without the coupling, the valence edge at Γ is a threefold level. With it, the second pair of levels there lies under 1 meV lower than the first, and the third 119 meV lower. The closest fit to one threefold level has a split-off energy of 119 meV. That doesn't count as a value, since without the coupling another level lies 393 meV lower, and the coupling here may be strong enough to mingle the two.", "Without the coupling, the conduction edge at Γ is a threefold level. With it, the second pair of levels there lies under 1 meV higher than the first, and the third 95 meV higher. The closest fit to one threefold level has a split-off energy of 95 meV, with the reverse of the coupling's sign in p orbitals. That doesn't count as a value, since without the coupling another level lies only 202 meV beyond it, and may be among those pairs."]}, "run_times": {"this_property": ["r²SCAN single point, 2 runs (10 atoms): 16 s (3×3×3 k-mesh) and 25 s (5×5×5 k-mesh) on 4 vCPUs (Intel Xeon).", "r²SCAN single point with band energies, 2 runs (10 atoms, 3×3×3 k-mesh): 19 s (bands at 2 k-points) and 27 s (bands at 22 k-points) on 4 vCPUs (Intel Xeon).", "r²SCAN+SOC single point with band energies (10 atoms, 3×3×3 k-mesh, with a search for the band edges over many further k-points): 2.6 min on 16 vCPUs (Intel Xeon).", "Together these used 47 vCPU-minutes."]}}